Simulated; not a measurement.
{"formula": "BaNiS2", "space_group": "Cmcm", "property": "Bader charges", "method": {"name": "r²SCAN, with Bader's analysis of the density", "program": "our DFT code", "known_error": "In our tests on over 100 crystals, our DFT code's and VASP's mean charges of an element differed by 0.01 e in the median, and by about 0.3 e at most, in perchlorates, where our DFT code's match a calculation with all the electrons."}, "notes": ["A Bader charge is not an oxidation state: in a salt it's usually smaller, and in an alloy it also counts how the atoms share the space.", "Our own script averages the atoms' charges, and gives any maximum of the density on a bond between two like atoms of a non-metal or metalloid to those atoms."], "caution": "The crystal's structure or ground state is in some doubt; see the notes after the results.", "values": {"mean_charges_e": {"Ba": 1.5, "Ni": 0.51, "S": -1.0}, "mean_basin_volumes_Å3": {"Ba": 26.8, "Ni": 14.9, "S": 27.1}}, "structure": {"cell": {"a": 6.734, "b": 10.799, "c": 5.276}, "sites": [["Ba", "4c", 0, 0.3482, 0.25], ["Ni", "4a", 0, 0, 0], ["S", "8g", 0.2236, 0.0897, 0.25]], "relaxed_in": "r²SCAN", "starting_structure": "a calculated one from the Alexandria database"}, "ground_state": {"method": "r²SCAN", "program": "our DFT code", "energy_above_hull_meV_per_atom": 23, "magnetic_order": "none"}, "notes_on_the_results": {"notes": ["The remaining notes are on the crystal's structure and ground state.", "In r²SCAN, a gap as narrow as this crystal's is often half the real one, or less."]}, "run_times": {"this_property": ["Our DFT code, r²SCAN single point with Bader charges (8 atoms, 192 k-points): 12 s on 4 vCPUs (Intel Xeon)."]}}